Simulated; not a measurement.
{"material": "amorphous In₈₁Ge₁₉ oxide", "family": "amorphous oxide semiconductors", "design": {"base": "In", "second": "Ge", "second_percent": 19, "third": null, "third_percent": 0, "fourth": null, "fourth_percent": 0}, "nominal_atomic_percent": {"Ge": 7.32, "In": 31.21, "O": 61.46}, "method": "One cell of this glass, which learned potentials quenched from the melt and DFT then relaxed. One cell's values scatter about the glass's. Springs kept the hot anions from pairing. So fast a quench leaves more disorder than a real glass has, and the composition may really crystallise or unmix. VASP then calculated the cells in r²SCAN+rVV10 at one k-point, without spin. A cell counts as relaxed if no force is over 0.15 eV/Å. A learned potential proposes how the ions follow a strain or a field, and directions in which it slides are pinned. That can leave one cell's modulus a fifth too high. The moduli are Voigt's averages, an upper bound. Neighbours are counted within 1.32 times the cation's usual distance to its three nearest anions, and their means are over the cations. The mean bond length averages each kind of bond's median. The formation energy is from the elements' crystals and molecules, whose runs had their own cutoff and k-meshes, with no correction. The electrons' responses are plain r²SCAN's. ε∞ is from our DFT code, by perturbation theory on a 3×3×3 mesh, with the cells as VASP had relaxed them. The ions' part of κ is VASP's, with Born charges from a finite field at one k-point. The spectrum is VASP's, of independent electrons on a 3×3×3 mesh, with the empty bands raised by HSE06's shift. Tauc's line is fitted where α is 30,000 to 200,000 per cm, and no gap is given where it ends well below the cells' lowest transitions. The index is at 633 nm, from our DFT code's ε∞, with that spectrum's dispersion.", "check_against_measurements": {"summary": "Against measurements on dense films and bulk glasses of oxides and oxynitrides, this method's mean error, and its root-mean-square error in a change, were: density 1% low and 5% (45 cases); Young's modulus 18% low and 21% (29 cases); index 1% high and 3% (34 cases); dielectric constant κ 3% low and 37% (76 cases); Tauc gap 13% low and 23% (31 cases, and 1 with no value). Over amorphous materials of all sorts, they were 1% high and 2% for 50 bond lengths, and 1% high and 13% for 53 coordination numbers. No formation energy or thermal conductivity was compared. Those cases had ε∞ from VASP's finite field at one k-point, so the index and κ with our DFT code's ε∞ haven't been compared with measurements.", "properties": {"density": {"bar": "met", "least_change_taken_as_resolved": "12%"}, "Young's modulus": {"bar": "missed, with an error in a change of 21% (23% among films), against a bar of 11% and 64% for predicting no change", "least_change_taken_as_resolved": "26%"}, "refractive index": {"bar": "missed, with an error in a change of 4.1% among films, against a bar of 3.5% and 19% for predicting no change", "least_change_taken_as_resolved": "7%"}, "dielectric constant κ": {"bar": "missed, with an error in a change of 37% (45% among films), against a bar of 15% and 90% for predicting no change", "least_change_taken_as_resolved": "57%"}, "mean bond length": {"bar": "missed, with an error in a change of 2.7% among films, against a bar of 2% and 22% for predicting no change", "least_change_taken_as_resolved": "4%"}, "mean coordination number": {"bar": "missed, with an error in a change of 13% (15% among films), against a bar of 10% and 69% for predicting no change", "least_change_taken_as_resolved": "17%"}}}, "atoms_in_the_cell": {"Ge": 7, "In": 32, "O": 62}, "density_g_per_cm3": 6.508, "youngs_modulus_gpa": 98.562, "mean_coordination": 5.641, "mean_bond_length_angstrom": 2.126, "formation_energy_ev_per_atom": -1.775, "static_dielectric_constant": 16.951, "refractive_index": 2.122, "bulk_modulus_gpa": 98.606, "shear_modulus_gpa": 36.959, "electronic_dielectric_constant": 4.261, "hse06_gap_between_levels_at_gamma_ev": 2.283, "failures": [], "structure_from_the_learned_potential": {"cubic_cell_side_angstrom": 11.006, "positions_angstrom": {"Ge": [[1.971, 0.699, 0.865], [5.033, 7.653, 4.17], [7.244, 8.44, 7.537], [6.445, 0.418, 8.151], [10.073, 4.65, 8.635], [10.035, 3.512, 3.245], [10.022, 8.957, 0.502]], "In": [[9.941, 10.616, 8.28], [3.465, 10.773, 8.602], [1.92, 8.158, 10.789], [8.13, 6.386, 9.861], [4.577, 9.97, 2.214], [1.44, 2.327, 9.422], [7.428, 1.47, 2.884], [1.329, 5.448, 4.897], [10.468, 6.673, 2.281], [7.432, 3.131, 9.716], [7.077, 10.799, 0.008], [1.895, 8.827, 3.108], [10.586, 10.93, 3.324], [0.028, 2.332, 6.269], [5.221, 4.223, 4.29], [1.544, 10.587, 5.903], [5.784, 5.702, 7.088], [2.307, 4.987, 7.856], [4.849, 2.544, 1.255], [7.936, 2.683, 6.164], [5.22, 8.084, 10.162], [10.021, 1.425, 0.347], [8.311, 6.055, 4.729], [3.458, 7.857, 7.331], [7.162, 7.349, 1.832], [10.669, 7.663, 6.829], [3.586, 2.535, 6.808], [4.75, 5.003, 10.228], [2.345, 2.54, 3.637], [4.816, 10.959, 5.275], [2.807, 5.853, 1.856], [8.2, 10.453, 5.411]], "O": [[6.696, 5.042, 8.841], [9.532, 2.043, 2.419], [1.054, 6.51, 0.781], [4.422, 7.009, 5.648], [7.975, 10.974, 9.013], [5.858, 0.588, 1.688], [0.721, 4.352, 9.047], [3.143, 1.457, 1.982], [8.906, 9.025, 6.845], [6.086, 6.366, 3.533], [10.905, 8.753, 2.025], [9.068, 7.417, 0.563], [9.588, 3.484, 7.438], [4.479, 4.325, 6.267], [4.809, 0.865, 7.316], [6.16, 3.157, 2.781], [0.417, 0.138, 1.478], [5.527, 7.974, 8.07], [0.5, 9.494, 7.421], [0.08, 9.05, 10.139], [1.598, 3.79, 6.154], [8.622, 7.506, 3.273], [3.725, 4.289, 0.89], [1.705, 6.717, 6.772], [3.21, 8.807, 9.252], [8.568, 10.707, 3.43], [7.945, 1.782, 0.254], [0.729, 3.897, 3.298], [10.595, 1.281, 9.33], [3.215, 4.582, 3.654], [9.496, 0.813, 6.461], [7.274, 7.057, 6.394], [6.595, 10.092, 6.847], [9.082, 4.41, 10.093], [3.984, 6.002, 8.483], [7.727, 8.316, 9.232], [6.4, 6.376, 0.127], [9.024, 10.366, 0.605], [9.243, 4.989, 2.775], [6.962, 2.131, 7.917], [6.848, 1.143, 4.995], [1.376, 6.778, 3.357], [5.794, 9.277, 4.128], [5.48, 10.75, 9.536], [3.695, 6.966, 0.128], [7.072, 4.49, 5.469], [3.368, 9.833, 6.615], [3.259, 10.314, 3.893], [1.019, 2.294, 0.47], [2.599, 0.678, 10.209], [1.797, 1.229, 7.307], [10.327, 6.215, 5.371], [0.867, 1.228, 4.552], [3.961, 1.925, 4.836], [9.795, 6.363, 8.358], [3.174, 3.278, 8.72], [6.063, 9.021, 0.903], [9.555, 3.109, 4.872], [0.481, 9.458, 4.537], [2.654, 9.812, 1.186], [3.85, 7.795, 2.841], [5.522, 3.036, 10.406]]}}, "structure_relaxed_by_dft": {"cubic_cell_side_angstrom": 10.971, "positions_angstrom": {"Ge": [[1.965, 0.691, 0.875], [5.01, 7.624, 4.155], [7.228, 8.416, 7.519], [6.422, 0.414, 8.13], [10.053, 4.647, 8.622], [10.001, 3.502, 3.241], [9.967, 8.93, 0.482]], "In": [[9.941, 10.552, 8.28], [3.419, 10.757, 8.558], [1.887, 8.122, 10.738], [8.096, 6.369, 9.827], [4.547, 9.944, 2.215], [1.457, 2.342, 9.42], [7.397, 1.463, 2.872], [1.339, 5.429, 4.873], [10.419, 6.634, 2.256], [7.423, 3.124, 9.684], [7.043, 10.765, 0.006], [1.862, 8.797, 3.078], [10.534, 10.919, 3.32], [0.035, 2.306, 6.278], [5.206, 4.216, 4.271], [1.574, 10.54, 5.842], [5.773, 5.683, 7.065], [2.314, 4.976, 7.819], [4.83, 2.524, 1.24], [7.912, 2.678, 6.149], [5.177, 8.078, 10.138], [9.983, 1.437, 0.348], [8.286, 6.036, 4.712], [3.446, 7.839, 7.313], [7.124, 7.32, 1.826], [10.645, 7.649, 6.777], [3.588, 2.526, 6.791], [4.721, 4.981, 10.198], [2.342, 2.537, 3.627], [4.82, 10.926, 5.261], [2.781, 5.825, 1.837], [8.183, 10.417, 5.399]], "O": [[6.711, 5.022, 8.796], [9.506, 2.02, 2.429], [1.023, 6.462, 0.747], [4.402, 6.98, 5.635], [7.961, 10.953, 8.991], [5.827, 0.584, 1.685], [0.74, 4.352, 9.031], [3.141, 1.434, 1.998], [8.897, 8.994, 6.829], [6.059, 6.329, 3.516], [10.877, 8.706, 1.987], [9.025, 7.385, 0.554], [9.56, 3.465, 7.441], [4.46, 4.315, 6.248], [4.8, 0.868, 7.296], [6.143, 3.153, 2.764], [0.406, 0.128, 1.476], [5.514, 7.953, 8.053], [0.544, 9.462, 7.379], [0.047, 9.041, 10.065], [1.594, 3.762, 6.137], [8.592, 7.486, 3.259], [3.683, 4.248, 0.887], [1.701, 6.698, 6.735], [3.173, 8.796, 9.22], [8.521, 10.657, 3.414], [7.911, 1.789, 0.274], [0.73, 3.897, 3.279], [10.591, 1.275, 9.307], [3.201, 4.584, 3.65], [9.479, 0.799, 6.452], [7.252, 7.045, 6.358], [6.577, 10.058, 6.821], [9.073, 4.404, 10.091], [3.977, 5.996, 8.461], [7.722, 8.31, 9.217], [6.357, 6.35, 0.121], [8.98, 10.346, 0.618], [9.186, 4.962, 2.753], [6.94, 2.131, 7.893], [6.825, 1.141, 4.979], [1.359, 6.755, 3.328], [5.773, 9.252, 4.106], [5.449, 10.687, 9.509], [3.663, 6.936, 0.128], [7.051, 4.479, 5.453], [3.39, 9.795, 6.579], [3.214, 10.277, 3.905], [1.016, 2.305, 0.497], [2.63, 0.709, 10.197], [1.834, 1.2, 7.302], [10.301, 6.176, 5.346], [0.865, 1.231, 4.542], [3.963, 1.919, 4.813], [9.772, 6.357, 8.323], [3.187, 3.283, 8.707], [6.036, 8.991, 0.911], [9.537, 3.103, 4.875], [0.446, 9.415, 4.517], [2.638, 9.779, 1.171], [3.829, 7.772, 2.825], [5.511, 3.027, 10.365]]}}, "run_times": ["r²SCAN response to a field in our DFT code, 4 runs (101 to 104 atoms): 28 to 32 s each on one H100."]}